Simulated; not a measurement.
{"subject": "A step of wet etching: the Si–O bond of SiF₃–OSi(OSiH₃)₃, attacked in water by HF, with 3 further water molecules", "context": "The cluster is a free molecule that stands for one site of SiO₂, with no lattice to hold it. The etchant is met in dilute HF. Clusters and etchants are crossed systematically, so this needn't be a workable etch, and one step's rate isn't a film's etch rate.", "cluster_smiles": "F[Si:1](F)(F)[O:2][Si](O[SiH3])(O[SiH3])O[SiH3]", "etchant_smiles": "[FH:3]", "numbered_atoms": "1 is the centre, 2 leaves it, and 3 or an atom like it attacks. Protons on N, O, S and halogens are free to move, so the names are of the starting forms.", "total_charge": 0, "method": {"search": "A learned potential (OrbMol-v2), with a correction for the solvent that we fitted to DFT, searched at random for the complexes, intermediates and saddles, with protons passing directly or by way of the other molecules. It kept only paths on which the named etchant breaks the named bond, though a water may bind the centre too, and which leave the cluster's other bonds whole. So an attack by another of the molecules, on another bond or on a capping group may be faster. Most of that search ran on a quicker network that we taught to copy the potential, which then refined the lowest. All structures are closed shells, so no path by way of radicals, or of the solid's own electrons and holes, was searched.", "structures_and_vibrations": "B3LYP-D4 in PySCF, in a C-PCM continuum of water with SMD's radii (but at least 2 Å for metals), then converged the lowest candidates, followed each saddle downhill to both its ends by relaxations in short steps, and gave the vibrations, by differences of its forces. Its basis is def2-SVP on H to F, and def2-TZVP on heavier atoms without the main groups' f functions, with diffuse functions on N, chalcogens and halogens. Every structure, vibration and energy here is from DFT or beyond. ", "energies": "Final energies are single points by PySCF, in the def2-TZVPD basis with density fitting, in SMD's continuum of water at 25 °C, with SMD18's radii for Br and I and at least 2 Å for each metal. Elements past Kr have def2's scalar-relativistic core potentials, and there is no other relativity, no spin–orbit coupling and no counterpoise correction. The second continuum is C-PCM, with 1.2 times the van der Waals radii (1.32 Å for H, and at least 2.4 Å for metals) and no surface tensions. The values in a vacuum are on the same structures. There most ions with two or more negative charges don't bind their last electrons, which only the basis holds in. CCSD(T) is a composite estimate of its basis limit in a vacuum, with ωB97M-V's solvation energy added: Hartree–Fock in quadruple zeta, MP2's correlation extrapolated from triple and quadruple zeta (both by PySCF), and Psi4's DLPNO-CCSD(T) less its local MP2 in triple zeta, with its normal cut-offs, but for a tight one on pairs and looser ones on triples. The bases are jun-cc-pV(n+d)Z for H, B to F and Al to Cl, cc-pwCVnZ for the d block, and aug-cc-pwCVnZ less its highest diffuse shell for the heavier p block, with core potentials from Cu on. The d block's outer cores and the heavier p block's d shells are correlated, and other cores are frozen. On 14 small reactions of ours, the local approximation was 0.014 eV (0.6% of their mean size) from canonical CCSD(T) on average, and at most 0.04 eV (3%), and bound every complex a little too weakly.", "charges_and_bond_orders": "Charges, Wiberg's bond orders (both in intrinsic atomic orbitals) and frontier levels are ωB97M-V's in SMD. Atoms are numbered by their lines in that point's own structure, and angles are in degrees.", "free_energies": "A free energy adds to each method's energy the zero-point and thermal terms of a rigid rotor and harmonic oscillator, with Grimme's free-rotor entropy for soft modes, at 1 mol/L. Each state is the lowest arrangement that was found for it, with no symmetry number or entropy of conformers, so values are for one bond. Changes of conformer and of hydrogen bonds, the moves of protons away from an intermediate's centre or within the reactants' and products' complexes, and a metal's uptake of water are all taken to be fast.", "barriers_and_rates": "The barrier is the largest rise in free energy along the path, from the separate reactants, their complex, or any intermediate that is reached before that rise's top. B3LYP-D4, with estimated thermal terms, judges which minima off the path are so reached. But where such a minimum seemed deep enough to raise the barrier, and its way in lay within about 30 kJ/mol of that top, ωB97M-V at 25 °C settles it for all methods. Every method's barrier is along the path that is lowest by ωB97M-V, which needn't be its own lowest. Rates are Eyring's, with no tunnelling or recrossing. The continuum is that of pure water at 25 °C at every temperature, which is a rough stand-in for a hot or concentrated bath, and its own entropy is counted in the energy. Bringing molecules together costs a gas's entropy here, so a barrier from the separate reactants probably grows too fast with temperature, by roughly 15 kJ/mol in 100 K, and these rates give no reliable activation energy."}, "known_errors": "These calculations missed their check against measurements, in every method. On 31 measured rates of molecules in water, ωB97M-V's barriers are 13 kJ/mol (17%) off on average, which is over a hundredfold in rate. It orders 49 of 53 clearly different pairs of molecules' rates rightly, but its differences are about as far off as the measured ones are large. Against 19 etch rates of Si, Ge and their compounds, each taken as one site's barrier, it's 27 kJ/mol (30%) off, and orders only 16 of 21 clear pairs rightly, so it doesn't predict selectivities. Its 22 activation energies are 30 kJ/mol (51%) too low on average. No molecule tested an oxidation, fluoride's attack on Si, or any bond of Si or Ge but Si–O, and nothing tested HfO₂, ZrO₂, a low-k film or any III–V compound but AlN. For Si–O bonds, ωB97M-V's barriers are 13 kJ/mol (19%) too high on average for four methylsiloxanes with H₃O⁺ and OH⁻, but 30 (30%) too low against six etch rates of silica. In our own tests, three new searches in place of the one, with an earlier and less thorough way of following them up, moved 102 barriers by 4 kJ/mol (6%) on average, 13 of them by over 10, and by at most 26. Converging and vibrating the structures again in a triple-zeta basis on every atom moved 21 smaller cases' barriers by 1.2 kJ/mol (1.4%) on average, and by at most 4. The forces leave out the grid's response. Adding it, on a finer grid, moved 34 structures' free energies by 0.3 kJ/mol on average (0.4% of a typical barrier), and by at most 3.", "separate_reactants": {"about": "The zero of every level is the cluster alone at 1 mol/L, and the etchant together with its waters at 1 mol/L, each in the continuum.", "cluster": {"centre": "Si2", "centre's_charge": 2.15, "centre's_neighbours": [{"atoms": "Si2–O5", "group": "O(Si), which leaves", "length_ang": 1.575, "bond_order": 0.79, "charge": -1.02, "hydrogen_bonds_accepted": 0}, {"atoms": "Si2–F1", "group": "F", "length_ang": 1.583, "bond_order": 0.67, "charge": -0.56, "hydrogen_bonds_accepted": 0, "angle_from_the_leaving_atom": 112}, {"atoms": "Si2–F3", "group": "F", "length_ang": 1.584, "bond_order": 0.66, "charge": -0.56, "hydrogen_bonds_accepted": 0, "angle_from_the_leaving_atom": 112}, {"atoms": "Si2–F4", "group": "F", "length_ang": 1.583, "bond_order": 0.67, "charge": -0.56, "hydrogen_bonds_accepted": 0, "angle_from_the_leaving_atom": 112}], "highest_filled_eV": -11.067, "lowest_empty_eV": 0.544}, "etchant_with_its_waters": {"molecules": "HF + 3 H₂O", "highest_filled_eV": -11.694}}, "mechanism": "associative: the centre takes a new group, and the bond breaks afterwards", "lowest_path_found": [{"point": "the reactants' complex", "molecules": "Si₅H₉O₄F₃ + HF + 3 H₂O", "free_energy_at_25_C_kJ_per_mol": {"ωB97M-V": 27.7, "PBE0-D3(BJ)": 31.9, "r²SCAN-D4": 26.0, "LC-ωPBE-D3(BJ)": 31.5, "ωB97M-V in C-PCM": 33.1}, "energy_without_thermal_terms_by_ωB97M-V_kJ_per_mol": -32.0, "centre": "Si2", "centre's_charge": 2.14, "centre's_neighbours": [{"atoms": "Si2–O5", "group": "O(Si), which leaves", "length_ang": 1.578, "bond_order": 0.77, "charge": -1.01, "hydrogen_bonds_accepted": 0}, {"atoms": "Si2–F1", "group": "F", "length_ang": 1.581, "bond_order": 0.67, "charge": -0.56, "hydrogen_bonds_accepted": 0, "angle_from_the_leaving_atom": 114}, {"atoms": "Si2–F3", "group": "F", "length_ang": 1.582, "bond_order": 0.66, "charge": -0.56, "hydrogen_bonds_accepted": 0, "angle_from_the_leaving_atom": 114}, {"atoms": "Si2–F4", "group": "F", "length_ang": 1.591, "bond_order": 0.65, "charge": -0.57, "hydrogen_bonds_accepted": 0, "angle_from_the_leaving_atom": 109}]}, {"point": "saddle 1", "what": "Between the two ends of its descents, Si2–F13 forms and H26 moves from F13 to O16.", "unstable_mode_per_cm": "134i", "that_mode_mostly_changes": ["Si2–F13", "O16–H26", "F13–H26"], "free_energy_at_25_C_kJ_per_mol": {"ωB97M-V": 30.4, "PBE0-D3(BJ)": 34.0, "r²SCAN-D4": 25.8, "LC-ωPBE-D3(BJ)": 33.3, "ωB97M-V in C-PCM": 39.7}, "energy_without_thermal_terms_by_ωB97M-V_kJ_per_mol": -30.8, "centre": "Si2", "centre's_charge": 2.11, "centre's_neighbours": [{"atoms": "Si2–O5", "group": "O(Si), which leaves", "length_ang": 1.588, "bond_order": 0.76, "charge": -1.0, "hydrogen_bonds_accepted": 0}, {"atoms": "Si2–F1", "group": "F", "length_ang": 1.587, "bond_order": 0.66, "charge": -0.56, "hydrogen_bonds_accepted": 0, "angle_from_the_leaving_atom": 117}, {"atoms": "Si2–F3", "group": "F", "length_ang": 1.587, "bond_order": 0.66, "charge": -0.57, "hydrogen_bonds_accepted": 0, "angle_from_the_leaving_atom": 118}, {"atoms": "Si2–F4", "group": "F", "length_ang": 1.608, "bond_order": 0.62, "charge": -0.59, "hydrogen_bonds_accepted": 0, "angle_from_the_leaving_atom": 104}, {"atoms": "Si2–F13", "group": "FH", "length_ang": 2.416, "bond_order": 0.14, "charge": -0.58, "hydrogen_bonds_accepted": 0, "angle_from_the_leaving_atom": 81}], "other_changing_bonds": [{"atoms": "F13–H26", "length_ang": 1.118, "bond_order": 0.43}, {"atoms": "O16–H26", "length_ang": 1.233, "bond_order": 0.4}]}, {"point": "intermediate 1", "what": "an adduct", "molecules": "Si₅H₉O₄F₄⁻ + H₃O⁺ + 2 H₂O", "free_energy_at_25_C_kJ_per_mol": {"ωB97M-V": -8.9, "PBE0-D3(BJ)": -5.6, "r²SCAN-D4": -12.2, "LC-ωPBE-D3(BJ)": -7.7, "ωB97M-V in C-PCM": 5.2}, "energy_without_thermal_terms_by_ωB97M-V_kJ_per_mol": -81.2, "centre": "Si2", "centre's_charge": 2.06, "centre's_neighbours": [{"atoms": "Si2–O5", "group": "O(Si), which leaves", "length_ang": 1.654, "bond_order": 0.66, "charge": -1.01, "hydrogen_bonds_accepted": 0}, {"atoms": "Si2–F1", "group": "F", "length_ang": 1.626, "bond_order": 0.61, "charge": -0.59, "hydrogen_bonds_accepted": 0, "angle_from_the_leaving_atom": 120}, {"atoms": "Si2–F3", "group": "F", "length_ang": 1.63, "bond_order": 0.6, "charge": -0.6, "hydrogen_bonds_accepted": 0, "angle_from_the_leaving_atom": 120}, {"atoms": "Si2–F4", "group": "F", "length_ang": 1.687, "bond_order": 0.53, "charge": -0.62, "hydrogen_bonds_accepted": 0, "angle_from_the_leaving_atom": 93}, {"atoms": "Si2–F13", "group": "F", "length_ang": 1.723, "bond_order": 0.48, "charge": -0.6, "hydrogen_bonds_accepted": 1, "angle_from_the_leaving_atom": 90}]}, {"point": "saddle 2", "what": "Between the two ends of its descents, Si2–O15 forms.", "unstable_mode_per_cm": "62i", "that_mode_mostly_changes": ["Si2–O15"], "free_energy_at_25_C_kJ_per_mol": {"ωB97M-V": 10.1, "PBE0-D3(BJ)": 19.7, "r²SCAN-D4": 7.6, "LC-ωPBE-D3(BJ)": 14.2, "ωB97M-V in C-PCM": 32.8}, "energy_without_thermal_terms_by_ωB97M-V_kJ_per_mol": -62.1, "centre": "Si2", "centre's_charge": 2.03, "centre's_neighbours": [{"atoms": "Si2–O5", "group": "O(Si), which leaves", "length_ang": 1.697, "bond_order": 0.61, "charge": -1.0, "hydrogen_bonds_accepted": 1}, {"atoms": "Si2–F1", "group": "F", "length_ang": 1.629, "bond_order": 0.59, "charge": -0.6, "hydrogen_bonds_accepted": 0, "angle_from_the_leaving_atom": 106}, {"atoms": "Si2–F3", "group": "F", "length_ang": 1.671, "bond_order": 0.54, "charge": -0.63, "hydrogen_bonds_accepted": 0, "angle_from_the_leaving_atom": 89}, {"atoms": "Si2–F4", "group": "F", "length_ang": 1.692, "bond_order": 0.52, "charge": -0.61, "hydrogen_bonds_accepted": 0, "angle_from_the_leaving_atom": 89}, {"atoms": "Si2–F13", "group": "F", "length_ang": 1.655, "bond_order": 0.58, "charge": -0.61, "hydrogen_bonds_accepted": 0, "angle_from_the_leaving_atom": 151}, {"atoms": "Si2–O15", "group": "OH₂", "length_ang": 2.819, "bond_order": 0.07, "charge": -0.68, "hydrogen_bonds_accepted": 1, "angle_from_the_leaving_atom": 78}], "other_imaginary_modes_counted_as_real_per_cm": ["10i"]}, {"point": "intermediate 2", "what": "an adduct", "molecules": "Si₅H₁₁O₅F₄⁻ + H₃O⁺ + H₂O", "free_energy_at_25_C_kJ_per_mol": {"ωB97M-V": 0.8, "PBE0-D3(BJ)": 15.2, "r²SCAN-D4": -0.3, "LC-ωPBE-D3(BJ)": 5.5, "ωB97M-V in C-PCM": 22.0}, "energy_without_thermal_terms_by_ωB97M-V_kJ_per_mol": -77.7, "centre": "Si2", "centre's_charge": 1.99, "centre's_neighbours": [{"atoms": "Si2–O5", "group": "O(Si), which leaves", "length_ang": 1.795, "bond_order": 0.48, "charge": -0.96, "hydrogen_bonds_accepted": 1}, {"atoms": "Si2–F1", "group": "F", "length_ang": 1.691, "bond_order": 0.5, "charge": -0.62, "hydrogen_bonds_accepted": 0, "angle_from_the_leaving_atom": 89}, {"atoms": "Si2–F3", "group": "F", "length_ang": 1.67, "bond_order": 0.54, "charge": -0.62, "hydrogen_bonds_accepted": 0, "angle_from_the_leaving_atom": 92}, {"atoms": "Si2–F4", "group": "F", "length_ang": 1.674, "bond_order": 0.53, "charge": -0.64, "hydrogen_bonds_accepted": 0, "angle_from_the_leaving_atom": 89}, {"atoms": "Si2–F13", "group": "F", "length_ang": 1.68, "bond_order": 0.54, "charge": -0.64, "hydrogen_bonds_accepted": 0, "angle_from_the_leaving_atom": 175}, {"atoms": "Si2–O15", "group": "OH₂", "length_ang": 1.941, "bond_order": 0.36, "charge": -0.68, "hydrogen_bonds_accepted": 0, "angle_from_the_leaving_atom": 88}], "imaginary_modes_counted_as_real_per_cm": ["24i"]}, {"point": "saddle 3", "what": "Between the two ends of its descents, H31 moves from O16 to O5.", "unstable_mode_per_cm": "477i", "that_mode_mostly_changes": ["O5–H31", "O16–H31"], "free_energy_at_25_C_kJ_per_mol": {"ωB97M-V": -3.9, "PBE0-D3(BJ)": 9.5, "r²SCAN-D4": -6.0, "LC-ωPBE-D3(BJ)": -1.0, "ωB97M-V in C-PCM": 12.3}, "energy_without_thermal_terms_by_ωB97M-V_kJ_per_mol": -76.0, "note": "By ωB97M-V, with the thermal terms, it lies under a neighbouring minimum, and so is no barrier from that side.", "centre": "Si2", "centre's_charge": 1.99, "centre's_neighbours": [{"atoms": "Si2–O5", "group": "O(Si), which leaves", "length_ang": 1.814, "bond_order": 0.45, "charge": -0.91, "hydrogen_bonds_accepted": 1}, {"atoms": "Si2–F1", "group": "F", "length_ang": 1.684, "bond_order": 0.51, "charge": -0.61, "hydrogen_bonds_accepted": 0, "angle_from_the_leaving_atom": 88}, {"atoms": "Si2–F3", "group": "F", "length_ang": 1.666, "bond_order": 0.55, "charge": -0.63, "hydrogen_bonds_accepted": 0, "angle_from_the_leaving_atom": 93}, {"atoms": "Si2–F4", "group": "F", "length_ang": 1.677, "bond_order": 0.53, "charge": -0.64, "hydrogen_bonds_accepted": 0, "angle_from_the_leaving_atom": 88}, {"atoms": "Si2–F13", "group": "F", "length_ang": 1.676, "bond_order": 0.54, "charge": -0.63, "hydrogen_bonds_accepted": 0, "angle_from_the_leaving_atom": 172}, {"atoms": "Si2–O15", "group": "OH₂", "length_ang": 1.93, "bond_order": 0.37, "charge": -0.68, "hydrogen_bonds_accepted": 0, "angle_from_the_leaving_atom": 85}], "other_changing_bonds": [{"atoms": "O5–H31", "length_ang": 1.215, "bond_order": 0.4}, {"atoms": "O16–H31", "length_ang": 1.201, "bond_order": 0.42}]}, {"point": "intermediate 3", "what": "an adduct", "molecules": "Si₅H₁₂O₅F₄ + 2 H₂O", "free_energy_at_25_C_kJ_per_mol": {"ωB97M-V": -6.8, "PBE0-D3(BJ)": 8.1, "r²SCAN-D4": -3.8, "LC-ωPBE-D3(BJ)": -3.1, "ωB97M-V in C-PCM": 10.4}, "energy_without_thermal_terms_by_ωB97M-V_kJ_per_mol": -85.6, "centre": "Si2", "centre's_charge": 2.0, "centre's_neighbours": [{"atoms": "Si2–O5", "group": "OH(Si), which leaves", "length_ang": 1.905, "bond_order": 0.38, "charge": -0.83, "hydrogen_bonds_accepted": 0}, {"atoms": "Si2–F1", "group": "F", "length_ang": 1.681, "bond_order": 0.51, "charge": -0.61, "hydrogen_bonds_accepted": 0, "angle_from_the_leaving_atom": 85}, {"atoms": "Si2–F3", "group": "F", "length_ang": 1.659, "bond_order": 0.56, "charge": -0.63, "hydrogen_bonds_accepted": 0, "angle_from_the_leaving_atom": 175}, {"atoms": "Si2–F4", "group": "F", "length_ang": 1.663, "bond_order": 0.54, "charge": -0.63, "hydrogen_bonds_accepted": 0, "angle_from_the_leaving_atom": 86}, {"atoms": "Si2–F13", "group": "F", "length_ang": 1.661, "bond_order": 0.55, "charge": -0.62, "hydrogen_bonds_accepted": 0, "angle_from_the_leaving_atom": 90}, {"atoms": "Si2–O15", "group": "OH₂", "length_ang": 1.885, "bond_order": 0.41, "charge": -0.69, "hydrogen_bonds_accepted": 0, "angle_from_the_leaving_atom": 87}]}, {"point": "saddle 4", "what": "Between the two ends of its descents, Si2–O5 breaks and H29 moves from O15 to O16.", "unstable_mode_per_cm": "49i", "that_mode_mostly_changes": ["Si2–O5"], "free_energy_at_25_C_kJ_per_mol": {"ωB97M-V": 23.0, "PBE0-D3(BJ)": 29.2, "r²SCAN-D4": 19.9, "LC-ωPBE-D3(BJ)": 26.7, "ωB97M-V in C-PCM": 33.7}, "energy_without_thermal_terms_by_ωB97M-V_kJ_per_mol": -50.3, "centre": "Si2", "centre's_charge": 2.07, "centre's_neighbours": [{"atoms": "Si2–O5", "group": "OH(Si), which leaves", "length_ang": 3.054, "bond_order": 0.04, "charge": -0.9, "hydrogen_bonds_accepted": 0}, {"atoms": "Si2–F1", "group": "F", "length_ang": 1.663, "bond_order": 0.54, "charge": -0.61, "hydrogen_bonds_accepted": 0, "angle_from_the_leaving_atom": 76}, {"atoms": "Si2–F3", "group": "F", "length_ang": 1.66, "bond_order": 0.56, "charge": -0.63, "hydrogen_bonds_accepted": 0, "angle_from_the_leaving_atom": 92}, {"atoms": "Si2–F4", "group": "F", "length_ang": 1.618, "bond_order": 0.61, "charge": -0.6, "hydrogen_bonds_accepted": 0, "angle_from_the_leaving_atom": 172}, {"atoms": "Si2–F13", "group": "F", "length_ang": 1.635, "bond_order": 0.6, "charge": -0.6, "hydrogen_bonds_accepted": 0, "angle_from_the_leaving_atom": 74}, {"atoms": "Si2–O15", "group": "OH₂", "length_ang": 1.752, "bond_order": 0.54, "charge": -0.71, "hydrogen_bonds_accepted": 0, "angle_from_the_leaving_atom": 70}], "other_changing_bonds": [{"atoms": "O15–H29", "length_ang": 1.076, "bond_order": 0.56}, {"atoms": "O16–H29", "length_ang": 1.394, "bond_order": 0.27}]}, {"point": "the products' complex", "molecules": "Si₄H₁₀O₄ + SiHOF₄⁻ + H₃O⁺ + H₂O", "free_energy_at_25_C_kJ_per_mol": {"ωB97M-V": 3.6, "PBE0-D3(BJ)": 11.3, "r²SCAN-D4": 2.3, "LC-ωPBE-D3(BJ)": 5.9, "ωB97M-V in C-PCM": 18.6}, "energy_without_thermal_terms_by_ωB97M-V_kJ_per_mol": -66.2, "centre": "Si2", "centre's_charge": 2.05, "centre's_neighbours": [{"atoms": "Si2–O5", "group": "OH(Si), which leaves", "length_ang": 4.493, "bond_order": 0, "charge": -0.86, "hydrogen_bonds_accepted": 1}, {"atoms": "Si2–F1", "group": "F", "length_ang": 1.691, "bond_order": 0.53, "charge": -0.64, "hydrogen_bonds_accepted": 0}, {"atoms": "Si2–F3", "group": "F", "length_ang": 1.632, "bond_order": 0.6, "charge": -0.6, "hydrogen_bonds_accepted": 0}, {"atoms": "Si2–F4", "group": "F", "length_ang": 1.681, "bond_order": 0.51, "charge": -0.61, "hydrogen_bonds_accepted": 0}, {"atoms": "Si2–F13", "group": "F", "length_ang": 1.633, "bond_order": 0.6, "charge": -0.6, "hydrogen_bonds_accepted": 0}, {"atoms": "Si2–O14", "group": "OH", "length_ang": 1.678, "bond_order": 0.66, "charge": -0.85, "hydrogen_bonds_accepted": 1}]}], "barrier": {"at_25_C_kJ_per_mol": {"ωB97M-V": 31.9, "PBE0-D3(BJ)": 34.8, "r²SCAN-D4": 32.1, "LC-ωPBE-D3(BJ)": 34.4, "ωB97M-V in C-PCM": 39.7}, "range_over_the_methods_kJ_per_mol": 7.8, "that_range_as_percent_of_ωB97M-V's_barrier": 24, "by_ωB97M-V_it_runs": "from intermediate 1 to saddle 4", "its_parts_by_ωB97M-V_kJ_per_mol": {"energy_in_a_vacuum": 68.2, "the_continuum": -37.3, "zero_point_energy": -2.5, "thermal_enthalpy": -2.5, "minus_T_times_entropy": 6.0}, "the_same_rise_by_the_structures'_B3LYP-D4_kJ_per_mol": 41.4}, "rates": [{"celsius": 25, "barrier_by_ωB97M-V_kJ_per_mol": 31.9, "log10_of_the_rate_per_second_with_1_mol_per_L_of_etchant": {"ωB97M-V": 7.2, "PBE0-D3(BJ)": 6.7, "r²SCAN-D4": 7.2, "LC-ωPBE-D3(BJ)": 6.8, "ωB97M-V in C-PCM": 5.8}}, {"celsius": 80, "barrier_by_ωB97M-V_kJ_per_mol": 41.0, "log10_of_the_rate_per_second_with_1_mol_per_L_of_etchant": {"ωB97M-V": 6.8, "PBE0-D3(BJ)": 6.3, "r²SCAN-D4": 7.5, "LC-ωPBE-D3(BJ)": 6.4, "ωB97M-V in C-PCM": 5.4}}], "net_reaction": {"about": "That bond's reaction with the neutral reagent, between separate molecules in the continuum with no explicit water, each at 1 mol/L but for water, which is pure. Against eight measured equilibria, ωB97M-V's net reactions are 28 kJ/mol (109%) too favourable for the four in which HF replaces a borate's OH, and 6 (47%) off on average for the rest. Against the NBS tables (Wagman et al., J. Phys. Chem. Ref. Data 11, Suppl. 2, 1982), ωB97M-V in SMD hydrates a lone HF 14 kJ/mol (43%) too weakly, and a water 4 kJ/mol (16%) too strongly, which by itself makes the side with HF too high.", "smiles": "F + F[Si](F)(F)O[Si](O[SiH3])(O[SiH3])O[SiH3] >> F[Si](F)(F)F + O[Si](O[SiH3])(O[SiH3])O[SiH3]", "free_energy_at_25_C_kJ_per_mol": {"ωB97M-V": -16.5, "PBE0-D3(BJ)": -14.3, "r²SCAN-D4": -19.6, "LC-ωPBE-D3(BJ)": -10.8, "CCSD(T)": -17.5, "ωB97M-V in C-PCM": -13.8}, "energy_without_thermal_terms_by_ωB97M-V_kJ_per_mol": -4.5}, "other_saddles_or_held_points": {"about": "These are the structures' own B3LYP-D4 energies, with no thermal terms, above the reactants' complex. None is on the paths above.", "list": [{"between": ["an adduct", "an adduct"], "is_a_saddle": true, "energy_kJ_per_mol": -2.4, "changing_bonds_ang": ["F–H 1.16", "O–H 1.19"]}, {"between": ["intermediate 2", "an adduct"], "is_a_saddle": true, "energy_kJ_per_mol": 5.3, "changing_bonds_ang": ["Si–F 2.34", "F–H 1.02", "O–H 1.40"]}, {"between": ["the reactants' complex", "an adduct"], "is_a_saddle": true, "energy_kJ_per_mol": 5.8, "changing_bonds_ang": ["Si–O 2.56", "F–H 1.03", "O–H 1.37"]}]}, "starts_in_the_search": 8827, "series": ["SiF₃ bound to another Si through O, in which what changes is the group that leaves", "SiF₃–OSi(OSiH₃)₃ with each etchant"], "structures_ang": {"the separate cluster": ["F -1.234 0.571 3.240", "Si 0.135 0.261 2.510", "F 1.061 1.532 2.694", "F 0.820 -0.930 3.297", "O -0.087 -0.101 0.993", "Si -0.043 -0.088 -0.649", "O -0.627 1.321 -1.163", "Si -1.271 2.797 -0.791", "O 1.485 -0.266 -1.119", "Si 3.072 -0.450 -0.695", "O -0.945 -1.302 -1.184", "Si -1.932 -2.596 -0.898", "H -2.650 2.862 -1.323", "H -0.432 3.845 -1.413", "H -1.283 2.957 0.684", "H 3.536 -1.778 -1.153", "H 3.189 -0.346 0.780", "H 3.858 0.620 -1.348", "H -3.249 -2.328 -1.519", "H -2.084 -2.783 0.564", "H -1.317 -3.797 -1.507"], "the reactants' complex": ["F -3.453 1.158 0.425", "Si -2.732 0.647 -0.885", "F -2.665 1.824 -1.941", "F -3.738 -0.414 -1.514", "O -1.345 -0.057 -0.620", "Si 0.216 -0.518 -0.653", "O 0.496 -1.329 -2.013", "Si -0.072 -2.120 -3.349", "O 0.454 -1.445 0.651", "Si 1.547 -2.525 1.298", "O 1.185 0.775 -0.569", "Si 1.551 2.144 -1.451", "F -1.126 2.742 0.284", "O -1.751 -0.752 2.494", "O 1.997 1.037 2.226", "O -0.634 1.745 2.428", "H 0.804 -1.775 -4.490", "H -1.463 -1.683 -3.614", "H -0.033 -3.578 -3.096", "H 1.297 -2.568 2.753", "H 2.921 -2.058 1.009", "H 1.320 -3.854 0.689", "H 0.421 2.476 -2.345", "H 2.760 1.855 -2.256", "H 1.830 3.233 -0.495", "H -0.914 2.319 1.191", "H -1.088 0.867 2.498", "H -1.630 -1.193 3.349", "H 1.966 0.954 1.255", "H 2.648 1.736 2.397", "H 0.333 1.532 2.440", "H -1.100 -1.174 1.904"], "saddle 1": ["F -3.510 0.924 0.018", "Si -2.574 0.496 -1.190", "F -2.548 1.557 -2.369", "F -3.458 -0.671 -1.854", "O -1.207 -0.223 -0.819", "Si 0.367 -0.529 -0.568", "O 0.908 -1.487 -1.743", "Si 0.583 -2.624 -2.900", "O 0.493 -1.258 0.875", "Si 1.529 -2.272 1.701", "O 1.227 0.843 -0.543", "Si 1.495 2.166 -1.524", "F -1.412 2.387 -0.235", "O -1.751 -0.468 2.564", "O 1.680 1.790 2.170", "O -0.989 2.049 2.053", "H -0.780 -2.401 -3.436", "H 0.676 -3.971 -2.293", "H 1.591 -2.475 -3.973", "H 0.878 -2.581 2.990", "H 2.817 -1.574 1.916", "H 1.739 -3.503 0.907", "H 0.493 2.190 -2.611", "H 2.854 2.028 -2.097", "H 1.424 3.381 -0.689", "H -1.204 2.236 0.853", "H -1.342 1.143 2.280", "H -2.626 -0.712 2.224", "H 1.765 1.326 1.316", "H 2.000 1.161 2.834", "H -0.001 1.983 2.174", "H -1.116 -0.912 1.971"], "intermediate 1": ["F 1.574 -3.672 0.640", "Si 1.422 -2.084 0.950", "F 2.102 -1.460 2.293", "F -0.002 -2.372 1.809", "O 0.661 -1.099 -0.140", "Si -0.668 -0.187 -0.159", "O -2.048 -1.013 -0.036", "Si -2.811 -2.423 0.365", "O -0.676 0.622 -1.577", "Si -1.851 1.374 -2.494", "O -0.584 0.894 1.065", "Si -1.570 1.365 2.324", "F 2.916 -1.823 0.133", "O 1.924 0.791 -2.716", "O 2.048 2.021 1.107", "O 3.335 0.650 -0.613", "H -4.124 -2.406 -0.320", "H -2.018 -3.581 -0.103", "H -3.017 -2.487 1.828", "H -2.675 2.233 -1.613", "H -2.697 0.349 -3.145", "H -1.140 2.184 -3.504", "H -1.887 0.190 3.166", "H -2.815 1.952 1.781", "H -0.811 2.371 3.096", "H 3.257 -0.303 -0.337", "H 1.986 1.643 -3.176", "H 1.003 0.738 -2.385", "H 1.131 1.676 1.148", "H 2.404 1.907 2.003", "H 2.838 1.209 0.103", "H 2.791 0.740 -1.493"], "saddle 2": ["F 2.567 -2.411 0.658", "Si 0.975 -2.074 0.739", "F 0.878 -1.959 2.403", "F 0.679 -2.146 -0.925", "O 0.855 -0.384 0.654", "Si 0.698 0.644 -0.599", "O -0.717 0.460 -1.371", "Si -1.574 -0.386 -2.492", "O 0.720 2.141 0.027", "Si -0.200 3.486 0.269", "O 1.935 0.522 -1.634", "Si 2.888 -0.375 -2.631", "F 0.279 -3.572 0.851", "O -2.131 0.502 2.336", "O -1.798 -1.673 1.053", "O 0.233 0.965 2.946", "H -2.333 -1.470 -1.821", "H -2.531 0.549 -3.127", "H -0.678 -0.964 -3.517", "H -0.314 4.250 -0.996", "H -1.555 3.101 0.733", "H 0.469 4.313 1.298", "H 2.059 -1.143 -3.587", "H 3.754 0.569 -3.376", "H 3.732 -1.299 -1.841", "H -2.448 1.205 1.740", "H -2.055 -0.369 1.786", "H 0.646 0.424 2.227", "H -2.089 -2.445 1.565", "H -2.270 -1.740 0.206", "H 0.469 0.529 3.780", "H -1.139 0.749 2.645"], "intermediate 2": ["F -2.103 1.085 -0.139", "Si -1.549 0.631 1.392", "F -2.566 -0.690 1.501", "F -0.798 0.350 2.861", "O -0.267 -0.342 0.599", "Si -0.166 -0.846 -0.954", "O 1.127 -1.824 -1.034", "Si 2.744 -1.890 -1.345", "O -1.472 -1.671 -1.416", "Si -2.901 -2.437 -1.143", "O 0.096 0.387 -1.976", "Si -0.532 1.740 -2.672", "F -2.666 1.658 2.112", "O 2.132 1.885 2.247", "O -0.377 2.173 1.265", "O 1.810 -0.657 1.884", "H 3.358 -0.557 -1.138", "H 3.353 -2.876 -0.425", "H 2.955 -2.319 -2.748", "H -2.822 -3.277 0.073", "H -4.001 -1.455 -1.024", "H -3.154 -3.308 -2.317", "H -0.444 2.883 -1.731", "H -1.939 1.525 -3.081", "H 0.293 2.039 -3.866", "H 2.224 2.222 3.154", "H 2.846 2.303 1.736", "H 2.058 0.298 2.117", "H -0.337 2.599 0.393", "H 0.557 2.088 1.601", "H 0.868 -0.575 1.358", "H 1.672 -1.145 2.715"], "saddle 3": ["F -2.350 0.568 0.386", "Si -1.415 0.475 1.784", "F -2.267 -0.837 2.360", "F -0.338 0.447 3.068", "O -0.243 -0.555 0.859", "Si -0.350 -1.078 -0.706", "O 0.923 -2.056 -0.918", "Si 2.502 -2.128 -1.395", "O -1.691 -1.940 -0.947", "Si -3.303 -1.844 -1.297", "O -0.251 0.148 -1.748", "Si -0.172 1.713 -2.240", "F -2.379 1.617 2.542", "O 2.259 1.845 1.183", "O -0.413 1.962 1.073", "O 1.992 -0.732 1.747", "H 3.098 -0.771 -1.373", "H 3.230 -3.020 -0.466", "H 2.564 -2.678 -2.769", "H -4.099 -1.879 -0.052", "H -3.593 -0.613 -2.066", "H -3.633 -3.031 -2.121", "H -1.418 2.434 -1.896", "H -0.005 1.699 -3.713", "H 0.996 2.383 -1.624", "H 2.690 2.472 1.787", "H 2.638 2.025 0.306", "H 2.288 0.215 1.633", "H -0.713 2.829 1.392", "H 0.585 1.948 1.145", "H 0.855 -0.692 1.363", "H 2.013 -0.926 2.699"], "intermediate 3": ["F -2.146 0.861 0.388", "Si -1.392 0.658 1.876", "F -2.412 1.720 2.640", "F -0.381 0.458 3.182", "O -0.161 -0.434 0.915", "Si -0.142 -0.790 -0.723", "O 1.196 -1.663 -0.935", "Si 2.743 -1.669 -1.524", "O -1.438 -1.659 -1.093", "Si -3.070 -1.820 -1.296", "O -0.036 0.564 -1.585", "Si -0.725 1.884 -2.294", "F -2.290 -0.690 2.246", "O 2.239 1.664 1.100", "O -0.282 2.113 1.425", "O 2.022 -0.940 2.189", "H 3.213 -0.274 -1.694", "H 3.595 -2.380 -0.545", "H 2.760 -2.375 -2.825", "H -3.713 -2.083 0.010", "H -3.629 -0.593 -1.906", "H -3.281 -2.972 -2.200", "H 0.131 2.271 -3.437", "H -0.776 2.998 -1.317", "H -2.091 1.561 -2.762", "H 2.467 1.601 0.159", "H 2.378 0.760 1.456", "H 1.917 -0.948 3.155", "H -0.599 2.684 0.705", "H 0.717 1.947 1.271", "H 0.664 -0.711 1.447", "H 2.522 -1.743 1.971"], "saddle 4": ["F -0.873 -0.439 -2.595", "Si 0.326 -1.589 -2.552", "F 1.529 -2.661 -2.152", "F 0.633 -1.573 -4.140", "O -0.477 -1.243 0.375", "Si -1.039 0.257 0.603", "O -2.552 0.339 0.052", "Si -3.594 0.513 -1.216", "O -0.093 1.316 -0.244", "Si 0.084 2.973 -0.359", "O -1.027 0.705 2.155", "Si -0.325 0.847 3.639", "F -0.795 -2.738 -2.239", "O 1.776 -2.091 1.606", "O 1.322 -0.363 -1.794", "O 3.245 -0.905 -0.344", "H -4.884 0.976 -0.654", "H -3.077 1.523 -2.167", "H -3.789 -0.787 -1.893", "H -1.250 3.595 -0.521", "H 0.737 3.481 0.868", "H 0.931 3.223 -1.544", "H 0.629 -0.269 3.847", "H 0.393 2.140 3.716", "H -1.394 0.799 4.662", "H 1.873 -3.056 1.647", "H 1.840 -1.786 2.526", "H 2.822 -1.321 0.450", "H 2.181 -0.608 -1.194", "H 0.844 0.389 -1.354", "H 0.338 -1.558 0.844", "H 3.666 -0.089 -0.028"], "the products' complex": ["F 3.752 2.089 2.489", "Si 2.446 1.631 1.518", "F 1.413 2.305 2.588", "F 1.151 1.157 0.556", "O 0.440 -0.913 -1.595", "Si -1.015 -0.246 -1.204", "O -1.061 1.342 -1.481", "Si -0.475 2.880 -1.386", "O -2.157 -0.943 -2.118", "Si -3.513 -0.690 -3.027", "O -1.255 -0.611 0.346", "Si -1.302 -0.136 1.926", "F 2.994 2.597 0.321", "O 2.905 0.020 1.620", "O 0.584 -3.518 1.617", "O 2.023 -1.916 0.212", "H -0.585 3.399 -0.006", "H -1.320 3.707 -2.282", "H 0.925 2.930 -1.860", "H -4.669 -0.435 -2.136", "H -3.309 0.473 -3.923", "H -3.750 -1.913 -3.826", "H -0.061 -0.536 2.619", "H -1.512 1.325 2.018", "H -2.451 -0.836 2.550", "H 0.471 -3.208 2.530", "H 3.711 -0.160 2.128", "H 0.698 -1.021 -2.523", "H 1.433 -1.527 -0.510", "H -0.318 -3.572 1.259", "H 2.365 -1.141 0.793", "H 1.443 -2.532 0.789"]}, "run_times": ["search by a learned potential (OrbMol-v2) plus a model of solvation (32 atoms): 873 s on 32 vCPUs (Intel Xeon).", "convergence of saddles, with the descents to their ends, by B3LYP-D4 in C-PCM water, in PySCF, 7 runs (32 atoms): 1,165 to 3,586 s each on 16 vCPUs (AMD EPYC, Intel Xeon).", "relaxation of the lowest candidates by B3LYP-D4 in C-PCM water, in PySCF, 5 runs (32 atoms): 651 to 1,200 s each on 16 vCPUs (AMD EPYC, Intel Xeon).", "vibrations by B3LYP-D4 in C-PCM water, in PySCF, 9 runs (32 atoms): 1,105 to 1,687 s each on 32 vCPUs (AMD EPYC).", "search by a learned potential (OrbMol-v2) plus a model of solvation, 3 runs (11 to 21 atoms): 181 to 238 s each on 16 vCPUs (AMD EPYC).", "relaxation of the lowest candidates by B3LYP-D4 in C-PCM water, in PySCF, 2 runs (18 to 21 atoms): 395 to 678 s each on 8 vCPUs (AMD EPYC, Intel Xeon).", "vibrations by B3LYP-D4 in C-PCM water, in PySCF, 2 runs (18 to 21 atoms): 315 to 493 s each on 16 vCPUs (AMD EPYC).", "relaxation of the lowest candidates by B3LYP-D4 in C-PCM water, in PySCF, 3 runs (2 to 11 atoms): 12 to 117 s each on 4 vCPUs (AMD EPYC, Intel Xeon).", "vibrations by B3LYP-D4 in C-PCM water, in PySCF, 3 runs (2 to 11 atoms): 7 to 113 s each on 4 vCPUs (AMD EPYC).", "search by a learned potential (OrbMol-v2) plus a model of solvation, 2 runs (2 to 5 atoms): 11 to 22 s each on 4 vCPUs (AMD EPYC, Intel Xeon).", "def2-TZVPD single points in PySCF, in four functionals in SMD water, and in ωB97M-V also in C-PCM and a vacuum, 9 runs (32 atoms): 1,176 to 1,984 s each on 8 vCPUs (AMD EPYC, Intel Xeon).", "def2-TZVPD single points in PySCF, in four functionals in SMD water, and in ωB97M-V also in C-PCM and a vacuum, 5 runs (2 to 21 atoms): 11 to 788 s each on 4 vCPUs (AMD EPYC, Intel Xeon)."]}